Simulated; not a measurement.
{"formula": "Sc2Fe6Ge3", "space_group": "P-62m", "property": "Bader charges", "method": {"name": "r²SCAN, with Bader's analysis of the density", "program": "our DFT code", "known_error": "In our tests on over 100 crystals, our DFT code's and VASP's mean charges of an element differed by 0.01 e in the median, and by about 0.3 e at most, in perchlorates, where our DFT code's match a calculation with all the electrons."}, "notes": ["Sites are numbered by element in the order of the structure's list, and are given only where an element's atoms differ by 0.05 e or more.", "A Bader charge is not an oxidation state: in a salt it's usually smaller, and in an alloy it also counts how the atoms share the space.", "Our own script averages the atoms' charges, and gives any maximum of the density on a bond between two like atoms of a non-metal or metalloid to those atoms.", "Electrons between the atoms, as in an electride, count as an atom's unless the density has a maximum there.", "The remaining notes are on the crystal's structure and ground state.", "r²SCAN puts the magnetic metals Cr, Fe and Co too low in energy beside many of their compounds, so one that has been made can seem unstable, most of all where that element is among its competing phases.", "r²SCAN can give a metal moments that are too large, or that the real one lacks, and can choose the wrong order."], "caution": "The crystal's structure or ground state is in some doubt; see the notes after the results.", "structure": {"cell": {"a": 6.925, "c": 3.96}, "sites": [["Sc", "2c", "1/3", "2/3", 0], ["Fe", "3f", 0.196, 0, 0], ["Fe", "3g", 0.7598, 0, 0.5], ["Ge", "3g", 0.4104, 0, 0.5]], "relaxed_in": "r²SCAN", "starting_structure": "a calculated one from the Alexandria database"}, "values": {"mean_charges_e": {"Sc": 1.58, "Fe": -0.02, "Ge": -1.02}, "charges_of_unlike_sites_e": {"Fe1": -0.17, "Fe2": 0.14}, "mean_basin_volumes_Å3": {"Sc": 11.4, "Fe": 13.3, "Ge": 20.7}}, "ground_state": {"method": "r²SCAN", "program": "our DFT code", "energy_above_hull_meV_per_atom": 120, "magnetic_order": "antiferromagnetic"}, "notes_on_the_results": {"notes": ["The remaining notes are on the crystal's structure and ground state.", "In its magnetic order, a distortion strains the crystal by up to 0.5% and shifts atoms by up to 0.05 Å, which is averaged out in the structure that is given."]}, "run_times": {"this_property": ["Our DFT code, r²SCAN single point with Bader charges (22 atoms, 270 k-points, spin-polarised): 57 s on 16 vCPUs (AMD EPYC)."]}}